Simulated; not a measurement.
{"formula": "TiTe3", "space_group": "P2_1/m", "property": "relaxed structure and formation energy", "method": {"name": "r²SCAN+rVV10", "program": "dft", "known_error": "On layered crystals in our tests, it missed measured formation enthalpies by 0.08 eV per atom and volumes by 1.9% on average. Its competing phases and elements may have used one too. Put on one zero, their energies agreed within 0.13 meV per atom in nine of ten, but about one magnetic run in fifty ended in another state."}, "notes": ["A learned potential took the relaxation's first steps, and DFT finished it. No distortion of lower symmetry was looked for, except any that an order of spins or orbitals brings, so the crystal may be unstable against one.", "The values with spin–orbit coupling rest on a further run, with no atom moved. All the others leave it out.", "The hull is built from a list of measured and predicted phases of these elements, in the same method. Most of those were relaxed by a learned potential and then loosely by DFT, which in a few left the potential's cell as it was.", "In our tests the cohesive energies of 22 transition metals missed by 0.4 eV per atom on average, and a compound carries its elements' errors in proportion.", "The states at the Fermi level are averaged over about 0.1 eV.", "A label such as Te1 counts that element's sites, in the structure's order.", "The formation energy is relative to ω-Ti (lower in r²SCAN+rVV10 than its usual form) and trigonal Te.", "Our list of phases has no other structure of this formula, so none was compared."], "values": {"formation_energy_eV_per_atom": -0.583, "energy_above_hull_meV_per_atom": 40, "cohesive_energy_eV_per_atom": 3.69, "band_gap_eV": 0.0, "states_at_fermi_level_per_eV_per_atom": 0.34, "unenhanced_sommerfeld_coefficient_mJ_per_K2_per_mol_of_atoms": 0.8, "density_g_per_cm3": 6.56, "volume_Å3_per_atom": 27.25, "magnetic_order": "none", "formation_energy_with_spin_orbit_eV_per_atom": -0.581, "band_gap_with_spin_orbit_eV": 0.0, "states_at_fermi_level_with_spin_orbit_per_eV_per_atom": 0.32, "dimensions_of_bonding": 2, "is_polar": false, "nearest_neighbours_Å": {"Te–Te": 2.8, "Ti–Te": 2.82}, "neighbours": {"Ti": "8 Te at 2.82 to 3.23 Å", "Te1": "2 Te at 2.80 and 3.09 Å and 2 Ti at 2.82 Å", "Te2": "2 Te at 2.80 and 3.09 Å and 2 Ti at 2.84 Å", "Te3": "4 Ti (2 at 2.83, 1 at 3.11 and 1 at 3.23 Å)"}, "shortest_distances_of_other_pairs_Å": {"Ti–Ti": 3.75}, "lowest_mixture_of_other_formulas": [{"formula": "TiTe2", "space_group": "P-3m1", "share_of_atoms": 0.75, "formation_energy_eV_per_atom": -0.83, "structure_is_from": "the Materials Project"}, {"formula": "Te", "share_of_atoms": 0.25}], "energy_above_that_mixture_meV_per_atom": 40}, "structure": {"cell": {"a": 5.885, "b": 3.749, "c": 9.993, "beta": 98.53}, "sites": [["Ti", "2e", 0.2145, 0.25, 0.3325], ["Te", "2e", 0.0676, 0.25, 0.8238], ["Te", "2e", 0.5949, 0.25, 0.8334], ["Te", "2e", 0.7338, 0.25, 0.4524]], "relaxed_in": "r²SCAN+rVV10", "before_relaxation": {"source": "a calculated one from the Alexandria database", "space_group": "P2_1/m", "cell": {"a": 5.96, "b": 3.751, "c": 10.264, "beta": 96.14}, "sites": [["Ti", "2e", 0.2073, 0.25, 0.3379], ["Te", "2e", 0.0512, 0.25, 0.8243], ["Te", "2e", 0.578, 0.25, 0.8143], ["Te", "2e", 0.7476, 0.25, 0.4521]]}}, "notes_on_the_results": {"notes": ["The strongest bonds, judged by their lengths, form layers, and the shortest contact between those is Te–Te at 4.12 Å.", "No lower state came from starting with parallel spins. The first, coarse run had moments, which died in the relaxation."]}, "run_times": {"relaxation_and_ground_state": ["The learned potential PET-MAD, first guess at the structure, which DFT may not use (8 atoms): 10 s on 4 vCPUs (Intel Xeon).", "r²SCAN+rVV10 single point, 2 runs (8 atoms): 10 s (150 k-points, light settings) and 15 s (40 k-points, spin-polarised) on 4 vCPUs (AMD EPYC).", "r²SCAN+rVV10 single point, 2 runs (8 atoms, 150 k-points, spin-polarised, light settings): 6 to 7 s each on 16 vCPUs (AMD EPYC).", "r²SCAN+rVV10 relaxation, 3 runs (8 atoms): from 26 s (392 k-points, 7 steps) to 42 s (180 k-points, spin-polarised, 11 steps) on 16 vCPUs (AMD EPYC), summing to 1.8 min.", "r²SCAN+rVV10 single point with band energies (8 atoms, 210 k-points, bands at 306 k-points): 12 s on 16 vCPUs (AMD EPYC).", "r²SCAN+rVV10 single point with density of states (8 atoms, 80 k-points, 640-point k-mesh for the density of states): 8 s on 16 vCPUs (AMD EPYC).", "r²SCAN+rVV10+SOC single point with density of states (8 atoms, 80 k-points, 640-point k-mesh for the density of states): 23 s on 16 vCPUs (AMD EPYC).", "Together these used 46 vCPU-minutes."]}}